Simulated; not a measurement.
{"formula": "C4H5AgN2", "space_group": "P2_1/c", "property": "point defect", "of": {"defect": "O on N's site", "site": ["N", "4e", 0.3353, 0.746, 0.3643]}, "method": {"name": "r²SCAN+rVV10 supercell at one k-point, searched from several starting structures in PBEsol, corrected for its size, and set against HSE06's band edges", "program": "VASP 6.6.1, with our DFT code for the band edges and the permittivity, and pydefect 0.10.1 for the correction"}, "notes": ["The remaining notes are on the crystal's structure and ground state.", "The gap in r²SCAN+rVV10 is typically 20 to 30% too narrow, by our tests."], "caution": "Some of these results are doubtful; see the notes after them.", "values": {"host_band_gap_eV": 4.58, "stable_charges": [1, -1], "further_charges_may_be_stable": true, "transition_levels": [{"charges": "+1/-1", "above_valence_band_eV": 2.44, "below_conduction_band_eV": 2.14}], "formation_energy_with_fermi_level_at_valence_band_top_eV": {"+1": 1.12, "0": 3.65, "-1": 6.01}, "formation_energy_with_fermi_level_in_mid_gap_eV": 3.41, "growth_for_these_energies": {"chemical_potentials_from_elements_at_0_K_eV": {"O": -2.56, "N": -0.14}, "in_equilibrium_with": ["the phases into which the crystal would decompose, in its place", "elemental C", "solid NH₃ from the Materials Project", "solid C₃H₆N₆", "solid NH₄CH₂O₂N from the Materials Project"]}, "capture_of_a_carrier": {"charge_before": -1, "captures": "hole", "zero_phonon_line_eV": 2.36, "relaxation_energy_eV": 0.48, "mean_phonon_energy_meV": 83, "huang_rhys_factor": null, "classical_barrier_to_nonradiative_capture_eV": 1.84, "emission_peak_if_radiative_eV": 1.88, "emission_width_at_300_K_eV": 0.49}}, "structure": {"cell": {"a": 7.372, "b": 5.81, "c": 12.807, "beta": 121.6}, "sites": [["Ag", "2a", 0, 0, 0], ["Ag", "2b", 0.5, 0, 0], ["C", "4e", 0.1565, 0.0655, 0.2717], ["C", "4e", 0.2646, 0.5464, 0.8818], ["C", "4e", 0.2666, 0.7368, 0.2443], ["C", "4e", 0.308, 0.5442, 0.1842], ["N", "4e", 0.1581, 0.5724, 0.685], ["N", "4e", 0.3353, 0.746, 0.3643], ["H", "4e", 0.0805, 0.2317, 0.2492], ["H", "4e", 0.1595, 0.4795, 0.1054], ["H", "4e", 0.2975, 0.4918, 0.9704], ["H", "4e", 0.3848, 0.0973, 0.7482], ["H", "4e", 0.4125, 0.598, 0.1517]], "relaxed_in": "r²SCAN+rVV10", "starting_structure": "a measured one from the Crystallography Open Database"}, "ground_state": {"method": "r²SCAN+rVV10", "program": "our DFT code", "energy_above_hull_meV_per_atom": 194, "magnetic_order": "none"}, "notes_on_the_results": {"notes": ["Charges from +1 to −3 were calculated, in a supercell of 96 atoms whose images lie 9.4 Å apart. There, at one mean-value k-point, away from Γ, VASP relaxed 22 defect structures with PBEsol, and then, with r²SCAN+rVV10, the best at each charge that the defect held. A relaxation stops, often at its first step in the second functional, once it is predicted to gain under 4 meV more in the first or 8 meV in the second, and that gain is counted. One that runs out of steps may have up to 50 meV left. The size correction (after Kumagai and Oba) uses a static permittivity taken as 3.3 to 3.9 by axis. In our DFT code's perturbation theory with r²SCAN a polar vibration is too near zero in frequency to fix the permittivity, and that vibration is taken as real and very soft. Of two sites it is on the one that is lowest at a charge of +1, by 0.03 eV in PBEsol. Its other charges were started only there, and on another site its levels may differ.", "Aligned by the mean electrostatic potential, HSE06's valence-band top lies 0.44 eV below r²SCAN+rVV10's, and its conduction-band bottom 0.42 eV above r²SCAN+rVV10's, whose gap is 3.71 eV with the supercell's settings. Unless it is said below, a deep level stays put while those edges move, so its depth changes by that edge's shift.", "The level (+1/−1) takes more than one electron at once, but there the charge 0 lies 0.08 eV higher, so near that a negative U isn't shown.", "At a charge of +1, it has 2 C at 1.37 to 1.39 Å, where N had 2 C at 1.34 to 1.38 Å. At a charge of −1, it has 1 C at 1.28 Å, where N had 2 C at 1.34 to 1.38 Å (of which 1 C is now 2.79 Å away), and lies 0.5 Å off the site, and one C atom has moved 0.9 Å away from the defect's site. At a charge of −2, with one unpaired electron and 57% of the atoms' spin on two Ag, it has 1 C at 1.26 Å, where N had 2 C at 1.34 to 1.38 Å (of which 1 C is now 2.90 Å away), and lies 0.5 Å off the site, and one C atom has moved 1.4 Å away from the defect's site.", "By these energies the crystal can't form from H₂ and N₂ at 1000 K and 1 bar (−0.71 eV for H and −1.03 eV for N), so, of the growths that its competing phases allow, the one that needs the least of those gases is taken, whether or not it is the best. These energies put the crystal 194 meV per atom above its competing phases of other formulas, so it is taken as level with them, which narrows the chemical potentials' range or fixes them.", "At a charge of −1 the defect can capture a hole from the valence-band top, which frees 2.36 eV. The atoms then move, by 14.2 amu^½ Å in mass-weighted distance, and give 0.48 eV to phonons, so the emission peaks at 1.88 eV. Of that relaxation, 0.05 eV is the correction for the cell's size, mostly for the ions' polarisation beyond it. The motion and its forces are only those within the cell. By the forces that set off that motion, the phonons' mean energy is 83 meV, and so the Huang–Rhys factor is 5.8. That makes the band 0.47 eV wide at half its height in the cold, and 0.49 eV at 300 K. The two states' parabolas cross 1.8 eV up, which is the classical barrier to capture without light. Any error in HSE06's gap passes into these energies. This capture is at the level (0/−1), 2.36 eV above the valence-band top and 2.22 eV below the conduction-band bottom. That isn't among the levels above, since the state at a charge of 0 misses being stable by 0.08 eV where it comes nearest. In that state, with one unpaired electron and 46% of the atoms' spin on one Ag, it has 2 C at 1.35 to 1.38 Å, where N had 2 C at 1.34 to 1.38 Å, and one Ag atom has moved 0.9 Å off its site. Stiff modes rule the phonons' mean energy, and far softer ones the atoms' motion, so that Huang–Rhys factor can't be trusted. In our tests in GaN, this method's emission peaks were 0.15 to 0.9 eV too low.", "At a charge of −3 at least one starting structure didn't settle, or rearranged the whole cell, and is left out.", "At a charge of −2 the last electron lies on the host, is repelled by the defect, and is bound by less than the conduction-band bottom moves from r²SCAN to HSE06, so that charge isn't counted. Whether a charge more negative than −1 is stable isn't known, since that turns on an energy that this method can't give.", "These numbers aren't settled, and are only for information. With the Fermi level at the valence-band top, the formation energy came out at 10.44 eV at a charge of −2 and 15.96 eV at −3. Counted from the valence-band top, the runs put the level (−1/−2) at 4.44 eV.", "No growth is in equilibrium with so unstable a crystal. Its own atoms' chemical potentials are on average 0.19 eV higher than those that are used, and one element's may be many times that, which would shift the formation energies, but not the levels.", "Only the nearest neighbours are listed, so longer bonds may be left out. HSE06 often makes so wide a gap too narrow, by a few tenths of an eV or, in the widest, by over 2 eV, so levels may lie further from one edge or both than is given, and one just inside the true gap may be missed. The edges' error also passes into the formation energies of charged states, and of those with a shallow or localised carrier.", "The remaining notes are on the crystal's structure and ground state.", "Its volume ends 7% smaller than in the measured structure from which it began. The calculation leaves out thermal and zero-point expansion."], "on_the_method": {"known_error": "Twenty donors' levels were 0.15 eV from measured ones on average, but the seven deeper than 0.1 eV were 0.4 off and the worst 1.4; formation energies were 0.5 eV off for Schottky and Frenkel pairs, nearly all in halides, and a like calculation of neutral oxygen vacancies was 0.8 eV off."}}, "run_times": {"this_property": ["Our DFT code, r²SCAN single point (48 atoms, 18 k-points): 17 s on 4 vCPUs (AMD EPYC).", "Our DFT code, r²SCAN single point (48 atoms, 90 k-points): 19 s on 16 vCPUs (AMD EPYC).", "Our DFT code, r²SCAN single point with band energies, 2 runs (48 atoms, 18 k-points): 11 s (bands at 26 k-points) and 19 s (bands at 73 k-points) on 16 vCPUs (AMD EPYC).", "Our DFT code, HSE06 single point with band energies (48 atoms, 18 k-points, bands at 3 k-points): 2.9 min on 16 vCPUs (AMD EPYC).", "Our DFT code, r²SCAN single point with band energies (48 atoms, 48 k-points, bands at 4 k-points): 10 s on 16 vCPUs (AMD EPYC).", "Our DFT code, r²SCAN DFPT Γ-point phonons, permittivity and Born charges with their ground state (48 atoms, 18 k-points, further k-points of its own for the field's response): 92 s on 16 vCPUs (AMD EPYC).", "pydefect, finite-size charge corrections, 30 runs: 2 to 4 s each on 4 vCPUs (AMD EPYC), summing to 80 s.", "Its runs, timed or not, include those on the perfect crystal, and any on an element, but not those behind its hull of competing phases."]}}